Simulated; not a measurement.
{"formula": "Ag2GeTe3", "space_group": "Cmc2_1", "property": "lattice thermal conductivity", "of": {"temperature_K": 600}, "method": {"name": "the phonons' Boltzmann equation with three-phonon, four-phonon and isotope scattering, and wave-like tunnelling between branches, on forces from r²SCAN+rVV10", "program": "The DFT code, phono3py 4.13 and FourPhonon 1.3, with our own scripts for the force constants", "known_error": "In our tests near 300 K, some in PBEsol, crystals that were too anharmonic for this method or had imaginary modes came out at 0.3 to 4 times the measured value."}, "notes": ["The crystal is taken as perfectly ordered, and any mixing of its elements on one kind of site, as in a solid solution, would usually lower the conductivity, and greatly if their masses differ widely.", "An element's sites are numbered in the order in which the structure lists them.", "Wavevectors q are in the reciprocal axes of the conventional cell.", "The values leave out spin–orbit coupling.", "The remaining notes are on the crystal's structure and ground state.", "The ground state's two gaps alone don't show whether spin–orbit coupling has inverted the bands.", "r²SCAN+rVV10 puts Cu's and Ag's filled d levels too high, so such a compound's gap is typically 0.6 to 1.1 eV too narrow, and can close.", "With spin–orbit coupling a gap in r²SCAN+rVV10 is usually too narrow, unless the bands are inverted, so it needn't be nearer the real one than the gap without."], "caution": "Some of these results are doubtful; see the notes after them.", "structure": {"cell": {"a": 13.237, "b": 7.665, "c": 7.277}, "sites": [["Ag", "8b", 0.1619, 0.1603, 0], ["Ge", "4a", 0, 0.3379, 0.4751], ["Te", "4a", 0, 0.3388, 0.8473], ["Te", "8b", 0.1621, 0.1807, 0.3775]], "relaxed_in": "r²SCAN+rVV10", "starting_structure": "a calculated one from the Alexandria database"}, "values": {"conductivity_W_per_m_K": null}, "ground_state": {"method": "r²SCAN+rVV10", "program": "dft", "energy_above_hull_meV_per_atom": 19, "magnetic_order": "none"}, "notes_on_the_results": {"notes": ["The conductivity isn't settled, since in displacements as large as thermal motion's at 600 K the cubic forces are 34.7% of the harmonic ones, and we trust force constants of the lattice at rest only up to 30%. The fitted force constants give no imaginary phonon.", "Its phonons' widths are on average 18.4% of their frequencies, counting none as over 100%, where we trust this perturbation theory only up to 8%. Without four-phonon scattering, whose calculated rates are unsure once they are so high, the mean width would be 10.1%. The solution itself came to 0.31 W/(m K), as a mean over directions. That and the figures below may be far off, and count as no values. In our tests, crystals that were too anharmonic mostly came out at 0.4 to 0.9 times their measured conductivities, but CuI at 4 times. The force constants were fitted to the forces in 118 randomly displaced supercells, with Born charges found by perturbation theory with r²SCAN.", "By direction, the solution came to 0.32 W/(m K) along a, 0.31 along b and 0.32 along c.", "The heat capacity is 1.34 MJ/(m³ K). In displacements as large as classical thermal motion's, the cubic forces are 35% of the harmonic ones. The strongest bonds set that figure, which says little of a loosely held atom. Over all the modes, most of which carry little heat, the phonons' widths are on average 18.4% of their frequencies, and would be 10.1% without four-phonon scattering. Four-phonon collisions make 39% of the scattering of those that carry the heat.", "Half of the heat is carried by phonons below 22 cm⁻¹, and nine tenths below 81, in a spectrum that reaches 244 and whose widest gap runs from 145 to 181. Half is carried by free paths of over 4.6 nm, in modes that hold 0.68% of the heat capacity. Half is carried by phonons that are faster than 1.3 km/s, and half by those that live longer than 2.3 ps. These medians follow whichever modes still carry the heat, so more scattering can raise them.", "By frequency, in steps of 10 cm⁻¹ from zero, the shares of the heat are 22, 27, 10, 8, 3, 5, 6, 9 and 6%, with 4% above 90. By branch, counted from the lowest at each wavevector, the first 6 carry 24, 23, 4, 4, 2 and 2%, and the other 30 together 40%.", "These are the 8 modes with the largest shares of the heat on this mesh of 810 wavevectors, each with its number of equivalent wavevectors, its frequency, speed and lifetime, and their joint share: branch 1 at q = (1/5, 0, 0), ×2, 7 cm⁻¹, 1.4 km/s, 70 ps, 4.3%; branch 2 at q = (0, 1/9, 1/9), ×4, 12 cm⁻¹, 1.6 km/s, 24 ps, 3.3%; branch 2 at q = (1/5, 1/9, 1/9), ×8, 14 cm⁻¹, 1.5 km/s, 15 ps, 3.2%; branch 1 at q = (1/5, 1/9, 0), ×4, 9 cm⁻¹, 1.3 km/s, 32 ps, 2.9%; branch 1 at q = (0, 1/9, 0), ×2, 6 cm⁻¹, 1.3 km/s, 53 ps, 2.5%; branch 1 at q = (1/5, 0, 1/9), ×4, 9 cm⁻¹, 1.3 km/s, 23 ps, 2.1%; branch 2 at q = (0, 0, 1/9), ×2, 7 cm⁻¹, 1.2 km/s, 44 ps, 2.1%; branch 2 at q = (1/5, 0, 0), ×2, 7 cm⁻¹, 1.4 km/s, 33 ps, 2.1%. The modes nearest Γ also stand for the longer waves that the mesh misses, so their shares, and those of the lowest frequencies, depend on the mesh. The four-phonon rates are sampled at random, so the lifetime and share of a mode that is scattered mostly that way can be far off.", "It would be 60% higher without four-phonon scattering, the same with one isotope of each element, and the same by relaxation times, which treat every collision as resisting the flow. Tunnelling between modes gives 48% of it, or 0.15 W/(m K), which is left out of the shares of the heat above. Our own correction for the longest sound waves, which phono3py's mesh samples poorly, gives 7% of the conductivity. In grains of 100 nm, whose walls scatter every phonon, it is 0.29 W/(m K), or 94% as much. That includes 0.15 W/(m K) of tunnelling, which was calculated again with the walls' scattering added to the modes' widths. Of the heat in those grains, tunnelling aside, half is carried below 27 cm⁻¹ and nine tenths below 82, and the lowest three branches carry 45%. With tunnelling, the conductivity within such a grain is 0.29 W/(m K) along a, 0.29 along b and 0.30 along c. Tunnelling isn't calculated again for the mean values without four-phonon scattering and with one isotope of each element, but is held at 0.15 W/(m K).", "By the fitted force constants, the lowest optical mode at Γ is 19 cm⁻¹, moving the atoms mostly along a, with 49% of its kinetic energy on Ag and 46% on Te (28% on Te2 and 18% on Te1); and the lowest mode of the waves that double the cell, at q = (1/2, 1/2, 0), is 16 cm⁻¹, with 51% of its kinetic energy on Ag and 47% on Te (26% on Te2 and 21% on Te1). Under 40 cm⁻¹ the fit can be off by tens of cm⁻¹, and can hide a weak instability. A mode can be low because its atoms are heavy, so these shares needn't show which atom is held most loosely.", "At 600 K its phonons are strongly damped. Heat then also shifts their frequencies, which is left out, and can change the value by a third or more.", "A separate calculation of its harmonic spectrum, by frozen waves, found no imaginary mode at its own wavevectors.", "The remaining notes are on the crystal's structure and ground state.", "Another structure of this formula, one from our own calculations in space group Cc, lies 6 meV per atom below the crystal."]}, "run_times": {"this_property": ["Drawing of randomly displaced supercells: 1 s on 4 vCPUs (AMD EPYC).", "r²SCAN+rVV10 single point, 122 runs: from 14 s (36 atoms, 16 k-points) to 3.4 min (60 atoms, 16 k-points) on 16 vCPUs, summing to 2.3 h.", "r²SCAN DFPT permittivity and Born charges with their ground state (12 atoms, 5×5×5 k-mesh, 539-point k-mesh for the density and further k-points of its own for the field's response): 2.7 min on 16 vCPUs (Intel Xeon).", "phono3py and FourPhonon, phonon Boltzmann transport with three-phonon scattering and randomly sampled four-phonon processes, after a fit of force constants to given forces (12 atoms, 810 three-phonon q-points): 3.8 min on 16 vCPUs (Intel Xeon).", "Together these used 39 vCPU-hours."]}}